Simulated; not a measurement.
{"formula": "K2Ca2(CO3)3", "space_group": "R3", "property": "refractive index and optical absorption", "method": {"name": "r²SCAN by independent particles, moved to HSE06's gap, without excitons, local fields, phonons or spin–orbit coupling", "program": "dft", "known_error": "In our tests on 54 crystals with direct gaps over 1.2 eV, it missed the refractive index measured below the gap by 3% on average, while Abbe numbers were about a quarter too high, and absorption near the edge was often only half the measured."}, "notes": ["The onsets share the error of HSE06's gap. In our tests on 19 crystals other than halides to which it gave over 6 eV, HSE06 missed the measured gap, mostly an edge of absorption, by 0.65 eV on average, and was usually too narrow.", "The remaining notes are on the crystal's structure and ground state.", "The gap in r²SCAN is typically 20 to 30% too narrow, by our tests."], "values": {"refractive_index_at_long_wavelengths": 1.6, "electronic_permittivity": 2.55, "refractive_index_at_589_nm": 1.61, "refractive_index_at_589_nm_by_polarisation": {"across c": 1.6, "along c": 1.62}, "birefringence_at_long_wavelengths": 0.019, "birefringence_at_589_nm": 0.02, "abbe_number": 65, "onset_of_direct_absorption_at_1_per_μm_eV": 7.15, "onset_above_band_gap_eV": 0.44, "onset_of_direct_absorption_at_10_per_μm_eV": 8.18, "direct_absorption_at_589_nm_per_μm": 0, "efficiency_of_an_ideal_solar_cell_0.5_μm_thick_by_direct_absorption_percent": 0.0}, "structure": {"cell": {"a": 13.024, "c": 8.598}, "sites": [["K", "3a", 0, 0, 0], ["K", "9b", 0.0175, 0.4361, 0.7522], ["Ca", "3a", 0, 0, 0.4236], ["Ca", "9b", 0.0603, 0.6033, 0.3038], ["C", "9b", 0.141, 0.668, 0.9262], ["C", "9b", 0.1945, 0.474, 0.4108], ["O", "9b", 0.0042, 0.7286, 0.1714], ["O", "9b", 0.0364, 0.2404, 0.7752], ["O", "9b", 0.0735, 0.8538, 0.3718], ["O", "9b", 0.1615, 0.0673, 0.6064], ["O", "9b", 0.1623, 0.0836, 0.2345], ["O", "9b", 0.2013, 0.7453, 0.515]], "relaxed_in": "r²SCAN", "starting_structure": "a measured one from the Crystallography Open Database"}, "ground_state": {"method": "r²SCAN", "program": "dft", "energy_above_hull_meV_per_atom": 7, "magnetic_order": "none"}, "notes_on_the_results": {"notes": ["Every transition is moved up by 1.18 eV, which makes the least direct gap 6.72 eV, as in HSE06. That is also its band gap.", "The transition across r²SCAN's least direct gap, at Γ, is forbidden or nearly so: its Kane energy 2|p|²/m is under 0.01 eV. The first transition at that point whose mean Kane energy is 1 eV or more lies 1.46 eV higher.", "Direct absorption that is under 1 per μm, but can still matter in a thick piece, begins at the least direct gap of 6.72 eV.", "Some polarisation reaches 1 per μm at 7.15 eV, and at 7.29 eV all of them do, a spread of 0.15 eV. By axis, it is first reached at 7.15 eV across c and 7.29 eV along c.", "Up to 14 eV, the mean ε₂, smoothed, has peaks of 0.29 at 7.6 eV and 4.9 at 8.9 eV."]}, "run_times": {"this_property": ["HSE06 single point with band energies (32 atoms, 3×3×3 k-mesh, bands at 4 k-points): 73 s on 16 vCPUs (AMD EPYC).", "r²SCAN single point with independent-particle optics, 2 runs (32 atoms, 54 k-points): 18 s (1 k-point for the optics, 84 empty bands) and 8.6 min (118 empty bands) on 16 vCPUs (AMD EPYC).", "Together these used 2.7 vCPU-hours."]}}